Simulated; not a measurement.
{"formula": "Ba2MgIrO6", "space_group": "Fm-3m", "property": "lattice thermal conductivity", "of": {"temperature_K": 600}, "method": {"name": "the phonons' Boltzmann equation with three-phonon, four-phonon and isotope scattering but none by spins, and wave-like tunnelling between branches, on forces from r²SCAN", "program": "The DFT code, phono3py 4.13 and FourPhonon 1.3, with our own scripts for the force constants", "known_error": "In our test of r²SCAN near 300 K on 44 crystals that are bonded in three dimensions, it lay typically 13% above single crystals' measured values and 50% above polycrystals', and one in ten was off by a factor of 2. None of those was a metal or a magnet, or held hydrogen."}, "notes": ["The crystal is taken as perfectly ordered, and any mixing of its elements on one kind of site, as in a solid solution, would usually lower the conductivity, and greatly if their masses differ widely.", "The conductivity is a mean over directions, for the perfect lattice as it is at 0 K, whether or not that survives to this temperature.", "The force constants were fitted to the forces in 26 randomly displaced supercells, with Born charges found by perturbation theory with PBEsol+U, on the crystal as relaxed in that, with a U of 2.5 eV on Ir.", "The strongest bonds set the cubic forces' share, which says little of a loosely held atom.", "The carriers' medians are weighted by the heat that each mode carries, and that of the free path needn't be the product of the other two. These medians follow whichever modes still carry the heat, so more scattering can raise them.", "Branches are counted from the lowest at each wavevector.", "The phonons' mesh has 729 wavevectors, and a listed mode's share of the heat is that of all its equivalent wavevectors together. The modes nearest Γ also stand for the longer waves that the mesh misses, so their shares, and those of the lowest frequencies, depend on the mesh.", "Tunnelling between branches is in the conductivity, and is left out of the shares of the heat and of the medians.", "The heat capacity and the diffusivity too are the vibrations' alone.", "Wavevectors q are in the reciprocal axes of the conventional cell.", "The values leave out spin–orbit coupling.", "The remaining notes are on the crystal's structure and ground state.", "The magnetic orders were compared without spin–orbit coupling, which is strong on Ir, and can change which is lowest.", "r²SCAN can choose the wrong magnetic order, or give one to a crystal that really has none."], "caution": "The crystal's structure or ground state is in some doubt; see the notes after the results.", "structure": {"cell": {"a": 8.08}, "sites": [["Ba", "8c", 0.25, 0.25, 0.25], ["Mg", "4a", 0, 0, 0], ["Ir", "4b", 0.5, 0.5, 0.5], ["O", "24e", 0.26, 0, 0]], "relaxed_in": "r²SCAN", "starting_structure": "a calculated one from the Alexandria database"}, "values": {"conductivity_W_per_m_K": 3.9, "isotopically_pure_conductivity_W_per_m_K": 3.9, "conductivity_in_100_nm_grains_W_per_m_K": 3.0, "frequency_below_which_heat_is_carried_in_100_nm_grains_cm-1": {"50%": 80, "90%": 200}, "percent_of_heat_by_the_lowest_three_branches_in_100_nm_grains": 74, "lattice_thermal_diffusivity_mm2_per_s": 1.3, "isochoric_heat_capacity_MJ_per_m3_K": 2.95, "heat_carriers": {"median_free_path_nm": 24, "median_speed_km_per_s": 3.0, "median_lifetime_ps": 8.6, "percent_of_heat_capacity_that_carries_half_the_heat": 0.9}, "frequency_below_which_heat_is_carried_cm-1": {"50%": 71, "90%": 177}, "percent_of_heat_by_frequency_cm-1": {"0 to 50": 35, "50 to 75": 20, "75 to 100": 19, "100 to 125": 11, "125 to 150": 2, "150 to 175": 2, "175 to 200": 3, "200 to 225": 2, "225 to 250": 1, "over 250": 5}, "percent_of_heat_by_branch": {"1": 23, "2": 25, "3": 32, "4": 1, "5": 2, "6": 3, "7 to 30": 14}, "modes_that_carry_the_most_heat": [{"branch": 3, "at": "q = (1/9, 1/9, 1/9)", "equivalent_wavevectors": 8, "frequency_cm-1": 46, "speed_km_per_s": 5.6, "lifetime_ps": 16, "percent_of_heat": 8.8}, {"branch": 3, "at": "q = (1/3, 1/9, 1/9)", "equivalent_wavevectors": 24, "frequency_cm-1": 81, "speed_km_per_s": 4.6, "lifetime_ps": 8.6, "percent_of_heat": 6.8}, {"branch": 3, "at": "q = (2/9, 2/9, 0)", "equivalent_wavevectors": 12, "frequency_cm-1": 71, "speed_km_per_s": 4.9, "lifetime_ps": 9.6, "percent_of_heat": 4.7}, {"branch": 3, "at": "q = (2/9, 0, 0)", "equivalent_wavevectors": 6, "frequency_cm-1": 49, "speed_km_per_s": 5.1, "lifetime_ps": 9.9, "percent_of_heat": 3.3}, {"branch": 2, "at": "q = (2/9, 0, 0)", "equivalent_wavevectors": 6, "frequency_cm-1": 31, "speed_km_per_s": 3.3, "lifetime_ps": 24, "percent_of_heat": 3.1}, {"branch": 1, "at": "q = (2/9, 0, 0)", "equivalent_wavevectors": 6, "frequency_cm-1": 31, "speed_km_per_s": 3.3, "lifetime_ps": 24, "percent_of_heat": 3.1}, {"branch": 1, "at": "q = (1/3, 1/9, 1/9)", "equivalent_wavevectors": 24, "frequency_cm-1": 48, "speed_km_per_s": 3.0, "lifetime_ps": 8.6, "percent_of_heat": 2.9}, {"branch": 2, "at": "q = (1/3, 1/9, 1/9)", "equivalent_wavevectors": 24, "frequency_cm-1": 49, "speed_km_per_s": 3.0, "lifetime_ps": 8.7, "percent_of_heat": 2.8}], "heat_capacity_weighted_anharmonic_linewidth_percent_of_frequency": 3.8, "cubic_forces_at_classical_thermal_displacements_percent_of_harmonic": 24, "four_phonon_percent_of_heat_carrying_phonons_scattering": 13, "tunnelling_percent_of_conductivity": 8}, "ground_state": {"method": "r²SCAN", "program": "dft", "energy_above_hull_meV_per_atom": 0, "magnetic_order": "antiferromagnetic"}, "notes_on_the_results": {"notes": ["The forces are those of the antiferromagnetic state that was calculated, at 0 K. Its spins then have less symmetry than the crystal, so the fit averages the force constants over their domains, and misses the harmonic forces by 1.5%. Heat that the spins carry is left out, and so is their scattering of phonons. That scattering would lower the lattice's part, above all where the spins are disordered. In our test at 300 K, MnF₂, MnO and MnTe, and NiO and Fe₂O₃ with a U, came out at 0.7 to 1.4 times their measured conductivities, but Cr₂O₃ at 3.4 times.", "The conductivity would be 15% higher without four-phonon scattering, and 1% lower in the relaxation-time approximation.", "Our own correction for the longest sound waves, which phono3py's mesh samples poorly, gives 12% of the conductivity.", "The grains' walls are taken to scatter every phonon. The conductivity in grains includes 0.30 W/(m K) of tunnelling, which was calculated again with the walls' scattering added to the modes' widths.", "Tunnelling isn't calculated again for the mean values without four-phonon scattering and with one isotope of each element, but is held at 0.30 W/(m K).", "By the fitted force constants, the lowest optical mode at Γ is 123 cm⁻¹, with 100% of its kinetic energy on Ba; and the lowest mode of the waves that double the cell, at L, is 85 cm⁻¹, moving the atoms mostly across the wavevector, with 58% of its kinetic energy on Ba, 31% on Ir and 10% on O. A mode can be low because its atoms are heavy, so these shares needn't show which atom is held most loosely.", "A separate calculation of its harmonic spectrum, by frozen waves, found no imaginary mode at its own wavevectors.", "The remaining notes are on the crystal's structure and ground state.", "Without a U, the gap in r²SCAN of a compound with moments on an open d shell can be several times too narrow."]}, "run_times": {"this_property": ["Drawing of randomly displaced supercells: 1 s on 4 vCPUs (Intel Xeon).", "r²SCAN single point, 30 runs (spin-polarised): from 18 s (60 atoms, 2×2×2 k-mesh) to 70 s (100 atoms, 12 k-points) on 16 vCPUs (AMD EPYC), summing to 17 min.", "PBEsol+U single point, 14 runs (20 atoms, spin-polarised): from 8 s (36 k-points) to 40 s (256 k-points) on 4 vCPUs (AMD EPYC), summing to 3.5 min.", "PBEsol+U search for the lowest filling of the orbitals, 2 runs (20 atoms, 18 k-points, spin-polarised, light settings): 6 to 8 s each on 4 vCPUs (AMD EPYC).", "PBEsol+U relaxation (20 atoms, 72 k-points, spin-polarised, 5 steps): 13 s on 16 vCPUs (AMD EPYC).", "PBEsol+U single point with band energies, 2 runs (20 atoms, 150 k-points, spin-polarised): 13 s (bands at 19 k-points) and 19 s (bands at 80 k-points) on 16 vCPUs (AMD EPYC).", "PBEsol+U single point with band energies (20 atoms, 150 k-points, bands at 11 k-points, spin-polarised): 26 s on 4 vCPUs (AMD EPYC).", "PBEsol+U DFPT permittivity and Born charges with their ground state (20 atoms, 150 k-points, further k-points of its own for the field's response, spin-polarised): 53 s on 16 vCPUs (AMD EPYC).", "phono3py and FourPhonon, phonon Boltzmann transport with three-phonon scattering and randomly sampled four-phonon processes, after a fit of force constants to given forces (10 atoms, 729 three-phonon q-points): 59 s on 16 vCPUs (AMD EPYC).", "Together these used 5.6 vCPU-hours."]}}